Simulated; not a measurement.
{"formula": "KWF5", "space_group": "C2/c", "property": "altermagnetism and spin splitting", "method": {"name": "r²SCAN+U (U = 3 eV on W)", "program": "dft", "known_error": "Its classing of a given order agreed with a second analysis for all 137 antiferromagnets in our tests, and r²SCAN overstated the largest splitting by 40% in the one metal that we set against photoemission (Yang et al., arXiv:2405.12575)."}, "notes": ["These values belong to the calculated collinear order, which may well not be the real one, and another order would have others.", "The remaining notes are on the crystal's structure and ground state.", "The gap in r²SCAN+U may be too narrow, but a U on Mo or W can also open a gap in a crystal that is really a metal.", "The magnetic orders were compared without spin–orbit coupling, which is strong on W, and can change which is lowest.", "r²SCAN+U can choose the wrong magnetic order, or give one to a crystal that really has none."], "caution": "Some of these results are doubtful; see the notes after them.", "values": {"is_altermagnet": true, "largest_spin_moment_within_a_sphere_μB": 0.9, "wave_type": "d", "mean_splitting_in_the_top_1_eV_of_filled_states_eV": 0.002, "mean_splitting_in_the_bottom_1_eV_of_empty_states_eV": 0.016, "largest_splitting_in_those_filled_states_eV": 0.01, "is_clearly_below_other_sorts_of_order": false, "best_other_order_less_best_altermagnet_meV_per_magnetic_atom": 0.0}, "structure": {"cell": {"a": 9.971, "b": 7.339, "c": 8.012, "beta": 115.18}, "sites": [["K", "4e", 0, 0.4647, 0.25], ["W", "4a", 0, 0, 0], ["F", "4e", 0, 0.0759, 0.25], ["F", "8f", 0.0108, 0.262, 0.9692], ["F", "8f", 0.2136, 0.0145, 0.6152]], "relaxed_in": "r²SCAN+U (U = 3 eV on W)", "starting_structure": "a calculated one from the Alexandria database"}, "ground_state": {"method": "r²SCAN+U", "program": "dft", "energy_above_hull_meV_per_atom": 16, "magnetic_order": "antiferromagnetic"}, "notes_on_the_results": {"notes": ["In the calculated order, spins are opposed in all of the W–W pairs at 4.01 Å. The real crystal's pattern can be another.", "It is an altermagnet, of d-wave type. No translation or inversion takes one spin's atoms to the other's, but a twofold rotation does. So the two spins' bands are split, with a sign that changes across two surfaces through Γ. Of the orders that were searched, the best that isn't an altermagnet lies within 0.5 meV per W of it, which is too close to rank. That compares the best order of each sort on the structure and k-points of the search's rougher runs, and so leaves out what each gains by relaxing. An order that alternates from cell to cell is no altermagnet. For each of the 5 distinct ways to double the cell, the one that is most like this order was also run, with no atom moved from this order's own relaxed structure. The lowest of those, which alternates across the (110) planes, lies within 0.5 meV per W of it, which is too close to rank. The energy that is given for the best other order counts the lowest of the doubled cells too.", "The splittings leave out spin–orbit coupling, and are between each band and the same band of the other spin at its k-point. A mean splitting is over a mesh of 251 k-points that is skewed to keep off the planes where symmetry allows no splitting. The largest splitting found in the top 1 eV of the filled states is 0.010 eV, between −0.01 and 0.00 eV from the valence top, at the zone-boundary point k = (0.5, 0.5, −0.5). Bands are paired in order of energy, which understates a splitting where they cross. Here k is in the reciprocal axes of the conventional cell. Spin–orbit coupling can quench or turn the moments of W, so the real order is unsure.", "The remaining notes are on the crystal's structure and ground state.", "The lowest calculated mixture of competing phases rests on the fitted energy of W, with which that metal's compounds are usually off by 0.1 eV for each of its atoms, and seldom by over 0.3. Alloys and other metal-rich compounds of W are left out in r²SCAN+U, and one of them might lower the mixture."]}, "run_times": {"this_property": ["r²SCAN+U single point with band energies (14 atoms, 144 k-points, bands at 125 k-points, spin-polarised): 40 s on 16 vCPUs (Intel Xeon).", "r²SCAN+U single point, 6 runs (spin-polarised): from 9 s to 38 s (both of those: 28 atoms, 48 k-points) on 16 vCPUs, summing to 2.1 min.", "Together these used 44 vCPU-minutes."]}}